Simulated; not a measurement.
{"formula": "Cs2AgVS4", "space_group": "Fddd", "property": "relaxed structure and ground state", "method": {"name": "r²SCAN", "program": "ABINIT 10.8.3", "in_general": "The crystal is relaxed with density functional theory in ABINIT, a plane-wave PAW code, using r²SCAN, a meta-GGA functional, with spin. DFT starts from a learned potential's guess (PET-MAD or PET-OMat) where that lies near the starting structure, and from the starting structure too where the guess goes far. A few collinear magnetic orders are tried wherever a moment survives, and the relaxation keeps the starting symmetry unless such an order lowers it. All this is at 0 K, for perfectly ordered crystals, without zero-point energy, spin–orbit coupling, a Hubbard U or long-range dispersion forces. ABINIT's PAW files are the JTH set, which was made with PBE."}, "structure": {"origin_choice": 2, "cell": {"a": 5.85, "b": 14.186, "c": 24.556}, "sites": [["Cs", "16g", 0.125, 0.125, 0.446], ["Ag", "8a", 0.125, 0.125, 0.125], ["V", "8b", 0.125, 0.125, 0.625], ["S", "32h", 0.079, 0.2837, 0.927]], "relaxed_in": "r²SCAN", "starting_structure": "a measured one from the Crystallography Open Database", "before_relaxation": {"space_group": "Fddd", "origin_choice": 2, "cell": {"a": 5.846, "b": 13.943, "c": 24.241}, "sites": [["Cs", "16g", 0.125, 0.125, 0.446], ["Ag", "8a", 0.125, 0.125, 0.125], ["V", "8b", 0.125, 0.125, 0.625], ["S", "32h", 0.0788, 0.2821, 0.9278]]}}, "values": {"volume_Å3_per_atom": 31.84, "density_g_per_cm3": 3.6, "formation_energy_eV_per_atom": -1.167, "band_gap_eV": 1.6, "least_direct_gap_eV": 1.77, "magnetic_order": "none"}, "measured": ["Measured at an unlisted temperature: a = 5.846 Å, b = 13.943 Å and c = 24.241 Å (Tillinski et al., Zeitschrift für anorganische und allgemeine Chemie, 1998; COD 1509287). The relaxed volume is 3.1% larger. In the measured cell, the relaxed fractional coordinates put every atom within 0.03 Å of its measured place."], "notes_on_the_results": {"notes": ["Relaxed Cs₂AgVS₄: space group Fddd, 16 atoms in the primitive cell, 31.84 Å³ per atom, 3.60 g/cm³", "Neighbours: Cs has 8 S at 3.51 to 3.94 Å. Ag has 4 S at 2.51 Å and 2 V at 2.92 Å [AgS₄ tetrahedron, angles 93 to 119°]. V has 4 S at 2.18 Å and 2 Ag at 2.92 Å [VS₄ tetrahedron, angles 107 to 113°]. S has 1 V at 2.18 Å, 1 Ag at 2.51 Å (V–S–Ag 77°) and 4 Cs at 3.51 to 3.94 Å.", "Formation energy: −1.167 eV per atom, from bcc Cs (space group Im-3m), fcc Ag (space group Fm-3m), bcc V (space group Im-3m) and orthorhombic S₈ (space group Fddd).", "Magnetism: no moments survive from a start with parallel spins.", "Band gap (r²SCAN): 1.60 eV, indirect, from a point near k = (0.51, 0, 0.05) to Γ. The least direct gap is 1.77 eV, at a point near k = (0.5, 0, 0.04). Here k is in the reciprocal axes of the conventional cell."]}, "run_times": {"this_calculation": ["ABINIT, r²SCAN single point, 2 runs (16 atoms): 7.7 min (15 k-points, spin-polarised, light settings) and 8.9 min (48 k-points) on 16 vCPUs (Intel Xeon).", "The learned potential PET-OMat, finite-difference Hessian to precondition DFT's relaxation (16 atoms): 10 s on 4 vCPUs (AMD EPYC).", "ABINIT, r²SCAN relaxation (16 atoms, 15 k-points, 3 steps): 17 min on 16 vCPUs (AMD EPYC).", "ABINIT, r²SCAN single point with band energies (16 atoms, 20 k-points, bands at 135 k-points): 25 min on 16 vCPUs (Intel Xeon).", "Together these used 16 vCPU-hours."]}}